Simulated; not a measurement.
{"guest": "S", "face": "tetragonal MoSi₂(110)", "about": "S in place of Si, from the face inwards. That bears on whether it gathers at the face of a growing film of MoSi2, or is buried in it. The face was cut from the crystal with a = 3.22, c = 7.87 Å, with Mo and Si outermost.", "method": "Plane-wave PAW DFT in VASP 6.6.1, with its usual datasets at 450 eV. rev-vdW-DF2 made the structures, from the proposals of the learned potential PET-MAD. RPBE, BEEF-vdW and r²SCAN+rVV10 are single points on those, with all lengths scaled to each one's own lattice. The face is an ideal one, in a small cell with no other defect, and energies are electronic unless they say otherwise. The slab is Mo18Si36, 11.4 Å thick with its lowest 18 atoms held, in a cell of 0.54 nm² by 24.9 Å. Its k-mesh is 3×3 for structures and 5×5 for energies, which are extrapolated from a Gaussian smearing of 0.2 eV, and have a dipole correction. The slab's runs have no spin, and each state was tested for a magnet from one start in rev-vdW-DF2. Against rev-vdW-DF2's, lengths are +0.5% in RPBE, +0.0% in BEEF-vdW, -0.5% in r²SCAN+rVV10. The guest is counted from H2S less H2, in the gas, and the atom that it replaces from solid Si, which needn't be in equilibrium with this compound.", "search": "One Si atom was replaced in each of 3 of its planes. At each site, PET-MAD relaxed 32 starts up to 1.5 Å off the site, and DFT the lowest one or two that stayed within 2.4 Å of it and left the other atoms on theirs. Any structure in which whole planes of the film had slid was set aside, even if lower, since these values are for the unfaulted film. The guest may be lower between the atoms, on top of the face, or where a neighbour has filled the site, none of which is sought here, and nor is any barrier.", "known_errors": ["Our check against measurements, mostly quoted ones, had only lone atoms in pure metals, with no halogen and only two on a lattice site. It added the interstitials' zero-point energies. For the deepest H's energy against the enthalpy of solution in the bulk, in 14 cases (H), rev-vdW-DF2 was off by a mean 0.11 eV (24% of their mean size), and by 21% in the changes between them, which met our mark. The first figure is 42% in RPBE, 52% in BEEF-vdW and 23% in r²SCAN+rVV10. For the face's state against the deepest, beside the enthalpy of segregation, in 15 cases (C, S, Si and H), rev-vdW-DF2 was off by a mean 0.29 eV (23% of their mean size), and by 56% in the changes between them, which missed our mark. The first figure is 25% in RPBE, 25% in BEEF-vdW and 30% in r²SCAN+rVV10. Those on a lattice site were off by 0.70 eV (50%) and 0.75 eV (79%), against measurements that we had marked beforehand as weak.", "In random samples, the differences between a case's states and tops moved by a mean 0.01 eV (1% of their mean size) and at most 0.10 eV, in 174 cases, with two more k-points each way in rev-vdW-DF2. Lone atoms' formation energies then moved by a mean 0.01 eV (1% of their mean size) and at most 0.14 eV, in 171 cases. The Bader charges' grid wasn't tested.", "Our DFT code, a second code with its own datasets, differed on the energies between states and tops by a mean 0.02 eV (1% of their mean size) and at most 0.14 eV, in 122 cases, and in r²SCAN+rVV10 by a mean 0.02 eV (1% of their mean size) and at most 0.15 eV, in 122 cases. It didn't repeat the formation energies.", "On lattice sites, a larger slab moved those differences in rev-vdW-DF2 by a mean 0.11 eV (13% of their mean size) and at most 0.53 eV, in 18 cases, and the formation energies by a mean 0.09 eV (5% of their mean size) and at most 0.59 eV, in 20 cases.", "Between the atoms, a larger slab moved those differences in rev-vdW-DF2 by a mean 0.08 eV (4% of their mean size) and at most 0.37 eV, in 9 cases, and the formation energies by a mean 0.05 eV (4% of their mean size) and at most 0.20 eV, in 9 cases.", "With three times the starts, on the same potential, 1 of 119 states and 1 of 15 tops were new or over 0.05 eV lower."], "sites": [{"site_under_the_outermost_atoms_Å": 0.0, "the_guest_lies": "beside or over the vacancy, rather than in it", "formation_energy_eV": {"rev-vdW-DF2": -0.96, "RPBE": -0.54, "BEEF-vdW": -0.91, "r²SCAN+rVV10": -0.97, "range": "0.43 eV, 51% of their mean size", "signs": "agree"}, "energy_over_that_at_4.5_Å_eV": {"rev-vdW-DF2": -1.9, "RPBE": -2.25, "BEEF-vdW": -2.3, "r²SCAN+rVV10": -2.32, "range": "0.42 eV, 19% of their mean size", "signs": "agree"}, "in_rev-vdW-DF2": {"move_off_the_site_Å": 1.67, "height_over_the_clean_face's_outermost_atoms_Å": 1.17, "nearest_neighbours_Å": {"Si": [2.13], "Mo": [2.55, 2.58]}, "bader_charge_e": -1.06, "largest_move_of_a_film_atom_Å": 0.28, "it_and_its_neighbours_Å": "S 0.00 0.00 1.17; Si 0.92 1.46 -0.07; Mo 2.00 -0.98 -0.08; Mo -1.89 1.21 -0.09"}}, {"site_under_the_outermost_atoms_Å": 2.3, "the_guest_lies": "in the site", "formation_energy_eV": {"rev-vdW-DF2": 0.7, "RPBE": 1.49, "BEEF-vdW": 1.18, "r²SCAN+rVV10": 1.1, "range": "0.79 eV, 71% of their mean size", "signs": "agree"}, "energy_over_that_at_4.5_Å_eV": {"rev-vdW-DF2": -0.24, "RPBE": -0.22, "BEEF-vdW": -0.22, "r²SCAN+rVV10": -0.25, "range": "0.03 eV, 13% of their mean size", "signs": "agree"}, "in_rev-vdW-DF2": {"move_off_the_site_Å": 0.06, "height_over_the_clean_face's_outermost_atoms_Å": -2.25, "nearest_neighbours_Å": {"Mo": [2.38, 2.54, 2.54, 2.59, 2.65], "Si": [2.65, 2.73, 2.73, 2.75, 2.82]}, "bader_charge_e": -0.82, "largest_move_of_a_film_atom_Å": 0.16, "it_and_its_neighbours_Å": "S 0.00 0.00 -2.25; Mo 0.61 -1.05 -0.20; Mo -1.33 -2.16 -2.31; Mo 2.54 0.07 -2.31; Mo 0.61 -1.06 -4.53; Si 1.32 -2.29 -2.25; Mo -1.33 2.30 -2.31; Si -2.73 0.06 -2.24; Si 1.31 2.40 -2.24; Si -0.71 1.23 -4.61; Si -0.73 1.27 0.15"}}, {"site_under_the_outermost_atoms_Å": 4.5, "the_guest_lies": "in the site", "formation_energy_eV": {"rev-vdW-DF2": 0.94, "RPBE": 1.71, "BEEF-vdW": 1.39, "r²SCAN+rVV10": 1.35, "range": "0.77 eV, 57% of their mean size", "signs": "agree"}, "in_rev-vdW-DF2": {"move_off_the_site_Å": 0.07, "height_over_the_clean_face's_outermost_atoms_Å": -4.54, "nearest_neighbours_Å": {"Mo": [2.49, 2.55, 2.55, 2.56, 2.65], "Si": [2.65, 2.73, 2.73, 2.73, 2.75]}, "bader_charge_e": -0.81, "largest_move_of_a_film_atom_Å": 0.11, "it_and_its_neighbours_Å": "S 0.00 0.00 -4.54; Mo 0.61 -1.05 -2.36; Mo -1.33 -2.18 -4.56; Mo 2.55 0.06 -4.56; Mo 0.61 -1.06 -6.79; Si 1.32 -2.29 -4.53; Mo -1.32 2.30 -4.56; Si 1.32 2.39 -4.54; Si -2.73 0.05 -4.54; Si -0.71 1.23 -6.88; Si -0.71 1.23 -2.18"}}], "run_times": ["rev-vdW-DF2 single points on a crystal at several volumes in VASP, 2 runs (2 to 3 atoms): 395 to 444 s each on 16 vCPUs (AMD EPYC).", "RPBE single points on a crystal at several volumes in VASP, 2 runs (2 to 3 atoms): 23 to 72 s each on 16 vCPUs (AMD EPYC).", "BEEF-vdW single points on a crystal at several volumes in VASP, 2 runs (2 to 3 atoms): 395 to 454 s each on 16 vCPUs (AMD EPYC).", "r²SCAN+rVV10 single points on a crystal at several volumes in VASP, 2 runs (2 to 3 atoms): 367 to 568 s each on 16 vCPUs (AMD EPYC).", "a search with the learned potential PET-MAD, 4 runs (54 atoms): 34 to 50 s each on 16 vCPUs (AMD EPYC, Intel Xeon).", "rev-vdW-DF2 relaxation of a slab in VASP, with the learned potential PET-MAD choosing the steps, 6 runs (54 atoms): 353 to 580 s each on 16 vCPUs (AMD EPYC, Intel Xeon).", "rev-vdW-DF2 single point on a slab in VASP, with Bader's charges by critic2, 4 runs (54 atoms): 416 to 579 s each on 16 vCPUs (AMD EPYC, Intel Xeon).", "RPBE, BEEF-vdW and r²SCAN+rVV10 single points on a slab in VASP, 4 runs (54 atoms): 2,122 to 2,826 s each on 16 vCPUs (AMD EPYC, Intel Xeon).", "rev-vdW-DF2 test for spin in VASP, 4 runs (54 atoms): 1,008 to 5,581 s each on 16 vCPUs (AMD EPYC, Intel Xeon).", "rev-vdW-DF2 relaxation of a molecule, and its single points in four functionals, in VASP, 2 runs (2 to 3 atoms): 132 to 206 s each on 16 vCPUs (AMD EPYC)."]}